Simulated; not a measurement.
{"material": "amorphous Zr₃₆La₂₆Nb₂₃Y₁₅ oxide", "nominal_atomic_percent": {"La": 8.93, "Nb": 7.9, "O": 65.64, "Y": 5.15, "Zr": 12.37}, "how_its_cells_were_made": "The learned potential PET-MAD-S 1.6 cooled 6 melts of about 100 atoms (starting temperature 3800 to 4400 K) at 84 to 96 K/ps, with its pressure corrected to DFT's, to 45% of their starting temperature, and then to 300 K in a few ps. VASP, in r²SCAN+rVV10 without spin, then relaxed each glass's atoms and volume at 0 K. Springs kept the hot anions from pairing. So fast a quench leaves more disorder than a real glass has, and the composition may really crystallise or unmix.", "cell": "Number 6 of 6. One cell's values scatter about the glass's.", "atoms_in_the_cell": {"La": 9, "Nb": 7, "O": 64, "Y": 6, "Zr": 12}, "structure": {"method": "A learned potential's quench, last relaxed in r²SCAN+rVV10 by our DFT code.", "cubic_cell_side_angstrom": 11.125, "positions_angstrom": {"La": [[3.47, 10.92, 9.0], [4.84, 4.75, 1.09], [2.16, 6.46, 9.89], [6.66, 1.71, 10.0], [8.38, 4.56, 3.5], [11.1, 6.39, 5.81], [1.51, 4.24, 2.95], [9.86, 8.11, 9.06], [1.68, 2.55, 6.22]], "Nb": [[4.07, 1.33, 1.71], [8.51, 9.08, 4.22], [4.27, 7.69, 6.93], [3.77, 8.68, 1.04], [1.35, 9.83, 6.35], [7.89, 1.06, 3.6], [5.24, 6.69, 3.96]], "O": [[10.95, 2.68, 9.93], [7.74, 9.29, 5.9], [5.66, 6.24, 5.84], [6.82, 10.65, 3.54], [8.77, 6.22, 1.63], [10.34, 4.17, 2.2], [4.07, 2.16, 9.14], [2.84, 8.85, 7.53], [3.44, 6.88, 0.79], [7.29, 7.61, 3.84], [10.14, 8.23, 4.43], [4.71, 9.02, 10.52], [7.44, 1.12, 5.57], [8.16, 9.78, 8.55], [2.78, 9.05, 2.78], [7.97, 6.77, 8.34], [8.48, 9.17, 2.2], [1.75, 3.91, 8.45], [3.95, 3.24, 6.42], [6.27, 6.55, 0.13], [3.1, 3.09, 1.61], [6.15, 4.48, 8.47], [8.17, 8.4, 10.9], [8.85, 4.19, 7.83], [4.14, 1.25, 3.65], [1.55, 8.14, 5.32], [4.37, 8.22, 5.06], [0.4, 1.48, 1.3], [7.11, 3.7, 5.82], [4.53, 10.57, 1.71], [2.28, 0.23, 6.87], [9.8, 5.03, 10.38], [5.46, 2.15, 0.91], [3.84, 5.64, 3.46], [0.17, 7.39, 10.8], [0.6, 6.73, 2.69], [2.24, 9.28, 0.01], [11.01, 9.77, 7.46], [1.17, 2.08, 3.96], [5.21, 11.12, 5.97], [0.12, 6.21, 8.16], [5.63, 8.39, 7.87], [6.88, 10.63, 11.12], [9.01, 1.0, 2.01], [1.19, 4.83, 0.34], [8.88, 1.08, 10.54], [5.25, 8.09, 2.46], [6.79, 2.55, 3.36], [1.24, 0.55, 9.54], [10.41, 10.13, 10.5], [8.14, 1.28, 7.89], [3.67, 4.6, 10.22], [0.87, 10.53, 4.64], [3.66, 6.15, 7.8], [10.65, 2.39, 7.25], [7.56, 3.54, 0.08], [9.39, 2.35, 4.4], [8.86, 5.71, 5.48], [6.35, 5.61, 2.77], [0.15, 10.12, 2.13], [9.38, 10.87, 4.24], [5.81, 10.91, 8.73], [2.87, 0.82, 0.29], [1.01, 4.57, 5.21]], "Y": [[4.69, 10.14, 3.92], [5.41, 2.16, 5.25], [7.63, 5.34, 10.05], [9.65, 2.82, 0.53], [2.06, 2.83, 10.54], [10.23, 0.67, 8.85]], "Zr": [[7.28, 7.5, 1.65], [8.73, 2.57, 6.43], [10.72, 6.01, 0.96], [10.75, 4.21, 8.66], [7.38, 5.52, 6.86], [8.75, 10.43, 0.57], [6.6, 9.12, 9.72], [1.01, 10.86, 0.3], [4.17, 4.03, 8.3], [10.97, 0.82, 3.26], [0.92, 8.63, 3.35], [6.97, 10.78, 7.02]]}}, "density": {"method": "The volume that VASP's r²SCAN+rVV10 gave after the learned potential's quench.", "known_error": "It was 4% from the measured density (root mean square) in 45 oxide glasses and dense films.", "g_per_cm3": 5.49}, "thermal_conductivity": {"method": "Calculated by the harmonic theory of Allen and Feldman, in r²SCAN+rVV10 without spin, by our plane-wave PAW DFT code. That relaxed the cell's atoms again at its volume, to 0.003 eV/Å, and found its force constants by perturbation theory, at 500 eV and Γ. They were interpolated to 4×4×4 wavevectors, with the long-ranged forces of the Born charges. A mode's diffusivity sums its couplings to the others by the heat flux, and we gave that sum's delta function a Gaussian's standard deviation of 1 meV, which is four spacings of the lower half of the modes. The modes have Bose–Einstein statistics, and the structure is frozen at every temperature. Anharmonicity, the long free paths of sound waves, any electrons' heat and a film's interfaces are left out.", "known_error": "It usually reads low, and it failed its check on films. For about 55 bulk oxide glasses at room temperature, it gave a median 0.8 of the measured value, and 0.65 to 1.1 for eight in ten. About a quarter of those were measured as diffusivities, which we multiplied by our own heat capacities. For 19 oxide and nitride films the median was 0.8 too, but that range was 0.5 to 1.6, and it predicted the changes between one laboratory's films no better than assuming none. In–Zn and In–Ga–Zn oxides read 0.45 to 0.75, and no oxide of Hf or Zr could be checked. Other temperatures are nearly unchecked, and the cold values can be much lower still, as Si₃N₄'s was at 100 K.", "at_300_k_w_per_m_k": 0.827, "along_x_y_and_z_at_300_k_w_per_m_k": [0.809, 0.808, 0.863], "by_temperature_w_per_m_k": {"100 K": 0.42, "150 K": 0.581, "200 K": 0.694, "250 K": 0.772, "300 K": 0.827, "400 K": 0.893, "500 K": 0.93, "600 K": 0.952}}, "dielectric_response": {"method": "Perturbation theory in r²SCAN+rVV10 by our DFT code, on a shifted 2×2×2 mesh, with the ions' part from the harmonic modes at Γ. One soft mode can dominate that part in a cell.", "known_error": "These weren't themselves checked against measurements. In 356 oxide cells both constants were a median 2% above those of a method in VASP, whose static constant erred by about 25% against measured oxides. That one was 1.6 to 1.8 times too high for five of nine films with much La or Zr, and only 0.4 to 0.6 of the four highest measured constants, those of Nb₂O₅, SrTa₂O₆, LaLuO₃ and a bismuth borate.", "electronic_dielectric_constant": 4.4, "static_dielectric_constant": 22.3, "mean_born_charges_e": {"La": 4.35, "Nb": 5.65, "O": -2.53, "Y": 3.81, "Zr": 5.05}}, "run_times": ["r²SCAN+rVV10 relaxation, perturbation theory with a field and Allen–Feldman sums in our DFT code (98 atoms): 487 s on 16 vCPUs (AMD EPYC)."]}